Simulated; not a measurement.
{"material": "amorphous SiO₂/largely crystalline HfO₂ with an oxide layer of 75% Lu and 25% V", "family": "dipole layers between amorphous silica and largely crystalline hafnia", "design": {"dopant": "Lu", "codopant": "V", "share": 25}, "added_cations_1e14_per_cm2": {"Lu": 5.44, "V": 1.81}, "method": "Learned potentials made this structure. NEP89 quenched the two films, and PET-MAD relaxed them, and then, with every mass set to 25 u, melted the middle of the stack at 5000 K, held it at 3200 K for 4.5 ps, cooled it to 1400 K in 9 ps and then to 100 K, and relaxed it. r²SCAN at 500 eV (PAW, Γ point, dipole correction) then relaxed it for up to 12 steps, towards 0.12 eV/Å. Atoms tagged 0 stayed where the potentials put them, and those tagged 2 moved as one body. The undoped stacks' and crystalline oxides' values were calculated beforehand in the DFT code, with the same PAW files. A threshold shift is the vacuum step of a blank, which is the same stack with a layer of HfO₂, less this stack's.", "check_against_measurements": "This method missed its check: for six elements, differences between mean shifts were 0.32 V off, where 0.25 was allowed and predicting no change gives 0.44. That supports a large change's direction, and not its size. The other quantities are unchecked. No measured shift was compared for Lu. No measured shift was compared for V.", "limits": "There is no silicon channel, gate metal or fixed charge, and the layer was put at the interface by hand. The potentials have no explicit long-range electrostatics. PET-MAD's energies favour large dipoles more than r²SCAN's do, so it probably exaggerates differences between layers. The slab's free faces can set its gap. The melt's height is fixed by an assumed volume for each oxide, which the added thickness mostly repeats.", "note": "This is one small glass. Its step scatters from glass to glass by 0.6 to 1.2 V, depending on the layer, so only the mean of many is a prediction. A state's shares are as the DFT code divides it among the atoms, and another division would give other shares.", "zero_of_the_shifts": "The blank only adds HfO₂ to HfO₂, which should shift nothing, yet its vacuum step lies 0.26 ± 0.05 V from that of the stack with no layer, for an unknown cause. So the zero of these shifts is unsure by about that much, and those from the blank were mostly more negative than the measured ones. This layer's mean shift is negative from the blank and positive from the stack with no layer, so the calculation doesn't show which way it moves a threshold.", "threshold_shift_of_all_cells_V": {"mean": -0.107, "standard_error": 0.081, "cells": 127, "mean_from_the_stack_with_no_layer": 0.166}, "r2SCAN": {"vacuum_step_hafnia_less_silica_eV": -1.211, "slab_gap_eV": 3.09, "highest_filled_state_shares": {"O": 0.93, "Si": 0.02, "Hf": 0.01, "V": 0.0, "Lu": 0.04}, "lowest_empty_state_shares": {"O": 0.29, "Si": 0.01, "Hf": 0.01, "V": 0.67, "Lu": 0.02}, "threshold_shift_V": -0.433, "largest_force_left_eV_per_angstrom": 0.092, "dopants": {"Lu": {"effective_coordination_number": 4.8, "oxygen_bond_angstrom": 2.175, "share_of_its_oxygens_on_Si": 0.42, "share_of_its_oxygens_on_Hf": 0.38}, "V": {"effective_coordination_number": 3.87, "oxygen_bond_angstrom": 1.702, "share_of_its_oxygens_on_Si": 0.25, "share_of_its_oxygens_on_Hf": 0.0}}, "Si_O_Si_bridges": 42, "oxygens_on_one_Si": 12, "O_O_bonds": 0}, "structure_from_the_learned_potentials": {"cell_angstrom": [10.5, 10.5, 29.0], "elements": "O O O O O O Si Si Si O O O Si O Si Si Si Si O O O O O Si O O O Si O O Si O O O Si O O O Si O O Si O O O O O Si Si O Si O O O O O Si O O Si O Si O Si Si Si O O Si O O O O Hf Hf O Hf Hf O O Hf O O O Hf O O O O O O O Hf O Hf O O O O O Hf Hf O O O Hf Hf Hf O Hf O Hf O O O Hf O Hf O O O O O Hf O O O O O Hf O O Hf O Hf O O O Hf O O Hf Hf O O O O O O O O V O O Lu Lu O O O O Lu V O Lu Lu Lu", "tags": "1100110000001101000110000111010110110110110000010000101110000101010101111222211212222121212221212122212221121111211212122121111222121111111122121111111111111111111111", "positions_angstrom": [[1.298, 4.251, 10.601], [3.344, 5.653, 10.658], [2.245, 6.961, 5.8], [9.739, 0.756, 5.013], [1.574, 1.626, 10.985], [5.539, 9.961, 10.545], [4.377, 3.445, 6.581], [8.325, 4.834, 6.362], [2.793, 5.748, 6.728], [3.972, 4.904, 5.949], [1.731, 2.239, 8.651], [9.006, 8.667, 5.341], [4.354, 9.019, 11.171], [4.267, 6.881, 14.894], [6.05, 4.673, 8.589], [7.541, 5.417, 15.631], [5.438, 9.182, 6.418], [8.047, 7.608, 6.138], [8.058, 1.578, 6.784], [6.54, 2.572, 12.554], [3.867, 8.071, 9.982], [2.16, 9.079, 7.55], [0.265, 2.458, 6.59], [9.608, 6.411, 8.372], [4.755, 3.789, 8.142], [7.213, 4.019, 9.582], [1.171, 6.96, 11.432], [3.107, 1.067, 10.865], [3.973, 8.956, 5.742], [8.559, 4.159, 11.856], [6.451, 1.424, 6.662], [5.692, 9.292, 14.421], [4.693, 4.362, 12.948], [10.213, 9.863, 7.22], [8.708, 4.23, 10.24], [9.788, 3.004, 9.825], [1.187, 9.284, 5.143], [5.542, 6.031, 9.298], [4.96, 2.791, 12.865], [9.506, 5.06, 7.474], [9.288, 5.743, 9.84], [1.906, 5.535, 11.411], [5.422, 9.258, 8.061], [1.712, 4.614, 7.2], [3.032, 2.526, 6.468], [6.487, 8.022, 6.011], [5.645, 2.652, 5.95], [4.011, 6.537, 9.499], [9.346, 2.083, 5.924], [3.34, 6.514, 8.041], [2.411, 8.58, 6.015], [6.914, 4.845, 7.208], [0.104, 4.046, 14.838], [8.411, 7.38, 7.747], [0.547, 9.473, 9.668], [7.498, 4.391, 14.3], [0.914, 2.799, 10.006], [0.404, 7.352, 8.144], [8.251, 6.157, 5.425], [1.647, 2.975, 7.222], [6.047, 0.08, 5.858], [4.486, 8.296, 14.091], [5.942, 1.275, 8.195], [7.866, 3.351, 13.095], [10.173, 9.781, 5.599], [5.192, 0.075, 9.021], [8.738, 3.546, 5.44], [3.733, 0.742, 9.394], [0.667, 8.96, 8.164], [4.095, 1.966, 11.745], [3.034, 10.019, 11.547], [4.523, 8.103, 12.473], [5.478, 6.858, 19.856], [2.118, 4.427, 22.454], [9.116, 4.421, 22.46], [0.367, 0.286, 22.163], [0.372, 7.01, 23.556], [7.348, 7.92, 19.8], [4.011, 0.983, 18.661], [7.37, 5.536, 22.176], [9.184, 0.122, 18.75], [7.37, 0.287, 22.17], [5.621, 5.867, 23.987], [0.351, 3.007, 21.972], [3.868, 1.758, 23.556], [2.453, 1.037, 16.628], [2.117, 0.618, 23.973], [7.369, 4.086, 18.488], [5.615, 3.055, 23.94], [2.057, 1.63, 19.983], [2.127, 8.31, 23.919], [3.886, 8.26, 21.967], [0.363, 1.759, 23.555], [7.582, 9.252, 18.227], [3.877, 7.013, 23.555], [3.869, 3.969, 18.383], [9.122, 8.308, 23.933], [9.13, 6.899, 20.002], [2.123, 5.871, 23.979], [2.11, 3.057, 23.922], [5.622, 9.672, 22.451], [0.398, 7.952, 19.832], [9.118, 0.612, 23.98], [3.871, 0.287, 22.161], [5.627, 8.309, 23.93], [7.472, 2.748, 19.908], [5.875, 0.217, 18.668], [5.621, 4.422, 22.463], [5.597, 9.343, 20.157], [3.949, 2.632, 19.904], [2.188, 6.81, 20.113], [5.662, 5.264, 18.526], [5.613, 0.612, 23.978], [2.513, 4.26, 15.7], [2.145, 9.391, 20.301], [7.366, 1.759, 23.562], [7.547, 1.324, 18.347], [9.118, 9.672, 22.453], [5.773, 1.67, 20.175], [9.125, 5.865, 23.984], [3.876, 3.008, 21.974], [8.672, 10.283, 15.258], [3.874, 5.534, 22.171], [2.076, 0.186, 18.493], [6.076, 5.002, 16.383], [5.595, 4.17, 20.316], [9.246, 4.16, 20.225], [9.109, 3.056, 23.938], [7.364, 3.005, 21.977], [2.12, 9.676, 22.447], [9.106, 9.39, 20.338], [0.368, 5.533, 22.17], [3.767, 8.014, 19.745], [2.086, 4.125, 20.356], [0.376, 2.752, 19.853], [0.484, 6.483, 18.306], [0.62, 3.932, 18.154], [0.339, 9.351, 18.347], [2.149, 5.278, 18.718], [7.352, 6.56, 18.284], [0.366, 8.258, 21.97], [7.374, 7.012, 23.562], [9.089, 5.413, 18.479], [7.376, 8.257, 21.972], [9.219, 1.575, 20.195], [3.184, 9.129, 14.713], [8.84, 5.108, 16.527], [4.593, 2.259, 14.386], [5.608, 10.303, 16.752], [0.457, 1.157, 14.835], [1.977, 5.075, 12.991], [1.356, 5.081, 14.639], [3.213, 8.994, 17.994], [8.82, 2.102, 13.535], [2.749, 7.677, 16.328], [4.535, 4.679, 14.961], [10.104, 10.014, 12.842], [1.173, 6.623, 15.316], [3.68, 6.465, 17.929], [7.436, 6.978, 15.273], [0.949, 9.007, 11.566], [9.598, 0.596, 14.069], [0.23, 1.388, 18.117], [7.18, 8.946, 15.902], [4.141, 0.467, 15.452], [0.987, 2.568, 16.363]]}, "structure_after_r2SCAN": {"cell_angstrom": [10.5, 10.5, 29.0], "elements": "O O O O O O Si Si Si O O O Si O Si Si Si Si O O O O O Si O O O Si O O Si O O O Si O O O Si O O Si O O O O O Si Si O Si O O O O O Si O O Si O Si O Si Si Si O O Si O O O O Hf Hf O Hf Hf O O Hf O O O Hf O O O O O O O Hf O Hf O O O O O Hf Hf O O O Hf Hf Hf O Hf O Hf O O O Hf O Hf O O O O O Hf O O O O O Hf O O Hf O Hf O O O Hf O O Hf Hf O O O O O O O O V O O Lu Lu O O O O Lu V O Lu Lu Lu", "tags": "1100110000001101000110000111010110110110110000010000101110000101010101111222211212222121212221212122212221121111211212122121111222121111111122121111111111111111111111", "positions_angstrom": [[1.336, 4.22, 10.586], [3.465, 5.562, 10.574], [2.245, 6.961, 5.8], [9.739, 0.756, 5.013], [1.631, 1.625, 10.996], [5.601, 9.95, 10.52], [4.377, 3.445, 6.581], [8.325, 4.834, 6.362], [2.793, 5.748, 6.728], [3.972, 4.904, 5.949], [1.731, 2.239, 8.651], [9.006, 8.667, 5.341], [4.429, 9.008, 11.157], [4.461, 6.755, 14.823], [6.05, 4.673, 8.589], [7.965, 5.354, 15.426], [5.438, 9.182, 6.418], [8.047, 7.608, 6.138], [8.058, 1.578, 6.784], [6.721, 2.416, 12.478], [3.869, 8.063, 9.992], [2.16, 9.079, 7.55], [0.265, 2.458, 6.59], [9.608, 6.411, 8.372], [4.755, 3.789, 8.142], [7.22, 4.009, 9.57], [1.299, 6.857, 11.407], [3.163, 1.074, 10.88], [3.973, 8.956, 5.742], [8.669, 4.085, 11.788], [6.451, 1.424, 6.662], [5.964, 9.085, 14.375], [5.004, 4.327, 12.91], [10.213, 9.863, 7.22], [8.74, 4.202, 10.18], [9.823, 2.987, 9.754], [1.187, 9.284, 5.143], [5.598, 6.078, 9.235], [5.158, 2.747, 12.798], [9.506, 5.06, 7.474], [9.295, 5.733, 9.828], [2.054, 5.453, 11.361], [5.422, 9.258, 8.061], [1.712, 4.614, 7.2], [3.032, 2.526, 6.468], [6.487, 8.022, 6.011], [5.645, 2.652, 5.95], [4.064, 6.544, 9.466], [9.346, 2.083, 5.924], [3.34, 6.514, 8.041], [2.411, 8.58, 6.015], [6.914, 4.845, 7.208], [0.527, 3.954, 14.704], [8.411, 7.38, 7.747], [0.588, 9.462, 9.672], [7.766, 4.22, 14.223], [0.938, 2.774, 10.004], [0.404, 7.352, 8.144], [8.251, 6.157, 5.425], [1.647, 2.975, 7.222], [6.047, 0.08, 5.858], [4.683, 8.174, 14.059], [5.942, 1.275, 8.195], [8.056, 3.199, 12.995], [10.173, 9.781, 5.599], [5.208, 0.073, 9.017], [8.738, 3.546, 5.44], [3.752, 0.727, 9.398], [0.667, 8.96, 8.164], [4.189, 1.978, 11.718], [3.132, 10.023, 11.566], [4.641, 8.072, 12.429], [6.131, 6.785, 19.716], [2.759, 4.314, 22.225], [9.756, 4.308, 22.231], [1.008, 0.172, 21.933], [1.013, 6.897, 23.326], [8.002, 7.844, 19.575], [4.62, 0.925, 18.441], [8.01, 5.423, 21.946], [9.784, 0.058, 18.523], [8.01, 0.174, 21.94], [6.262, 5.753, 23.757], [0.992, 2.894, 21.742], [4.509, 1.644, 23.326], [2.959, 1.055, 16.469], [2.758, 0.504, 23.743], [8.001, 4.038, 18.272], [6.256, 2.942, 23.711], [2.653, 1.561, 19.765], [2.768, 8.197, 23.689], [4.526, 8.146, 21.738], [1.004, 1.645, 23.325], [8.161, 9.188, 18.014], [4.517, 6.899, 23.326], [4.483, 3.887, 18.139], [9.763, 8.194, 23.703], [9.863, 6.8, 19.597], [2.763, 5.757, 23.749], [2.751, 2.944, 23.692], [6.263, 9.559, 22.222], [1.091, 7.897, 19.559], [9.759, 0.499, 23.751], [4.512, 0.174, 21.931], [6.267, 8.195, 23.701], [8.084, 2.668, 19.69], [6.491, 0.163, 18.47], [6.262, 4.308, 22.234], [6.228, 9.256, 19.933], [4.559, 2.552, 19.678], [2.814, 6.699, 19.926], [6.247, 5.242, 18.36], [6.254, 0.499, 23.749], [2.86, 4.466, 15.752], [2.772, 9.298, 20.075], [8.007, 1.645, 23.333], [8.166, 1.275, 18.138], [9.758, 9.558, 22.224], [6.388, 1.589, 19.967], [9.766, 5.752, 23.755], [4.517, 2.895, 21.745], [9.076, 10.23, 15.251], [4.514, 5.421, 21.941], [2.68, 0.148, 18.286], [6.546, 5.002, 16.266], [6.218, 4.07, 20.086], [9.827, 4.066, 20.031], [9.75, 2.942, 23.709], [8.005, 2.892, 21.748], [2.761, 9.563, 22.218], [9.738, 9.276, 20.089], [1.009, 5.42, 21.94], [4.406, 7.917, 19.526], [2.712, 4.027, 20.115], [0.957, 2.689, 19.655], [1.422, 6.626, 17.835], [1.079, 3.988, 17.997], [0.97, 9.33, 18.096], [2.8, 5.195, 18.486], [7.932, 6.515, 18.059], [1.007, 8.145, 21.74], [8.015, 6.899, 23.333], [9.654, 5.272, 18.198], [8.017, 8.143, 21.743], [9.826, 1.47, 20.006], [3.442, 9.052, 14.708], [9.318, 5.089, 16.262], [4.817, 2.218, 14.323], [6.223, 10.356, 16.548], [0.806, 1.149, 14.72], [2.318, 4.972, 12.902], [1.693, 5.101, 14.528], [3.803, 8.939, 17.772], [9.052, 1.984, 13.422], [2.908, 7.565, 16.323], [4.909, 4.614, 14.95], [10.319, 9.953, 12.807], [1.35, 6.675, 14.967], [4.345, 6.431, 17.816], [7.86, 6.882, 14.982], [1.109, 8.904, 11.529], [9.917, 0.563, 14.023], [0.79, 1.384, 17.925], [7.597, 8.82, 15.753], [4.609, 0.344, 15.343], [1.485, 2.552, 16.188]]}, "run_times": ["melt and quench of 2 cells with the learned potential PET-MAD, 64 runs (166 atoms): 2,154 to 5,784 s each on 4 vCPUs (AMD EPYC, Intel Xeon).", "r²SCAN relaxation, 128 runs (166 atoms): 105 to 1,331 s each on 16 vCPUs (AMD EPYC, Intel Xeon).", "HSE06 single point, 4 runs (166 atoms): 448 to 877 s each on 16 vCPUs (AMD EPYC, Intel Xeon)."]}